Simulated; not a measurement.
{"what": "Modifying a surface, as before an etch: added F, on bare Rh(100)", "coverage": "1 F atom in the cell, which is 0.9 per nm², or 1/16 for each (1×1) cell of the unreconstructed face", "series": "The coverage changes, through 1, 4, 8, 12, 16, 24 and 32 in the cell.", "method": "Plane-wave PAW DFT in our DFT code, with a smooth cutoff centred on 570 eV, a Γ-centred 3×3 mesh, a dipole correction, and Gaussian smearing of 0.2 eV, extrapolated to zero. Slabs and gases were relaxed in r²SCAN+rVV10. RPBE and rev-vdW-DF2 are single points on the r²SCAN+rVV10 structures and lattice, and of those only rev-vdW-DF2 has dispersion. The cell keeps the untreated lattice, so a modified layer can be strained. Energies have no zero-point, thermal or spin–orbit terms, and none is a barrier. Each slab's energy had a search for lower electronic states, spin-polarised ones included. Each gas is the lowest of a few shapes, in each functional's own lowest spin, which needn't be the measured ground state.", "starting_surface": "Rh₈₀, over 114.8 Å². The slab was cut from the bulk crystal, with 5 atomic layers. The lowest 2 are held at the bulk's places.", "search": "Basin hopping with short anneals, on the learned potentials PET-MAD-XS and PET-MAD-S (1.6), which have no spin, tried 5,728 structures, with the added atoms on the surface, in its bonds and beneath it. The lowest structures with other added elements were also tried here, first on a learned potential. The surface's own atoms could move, but none was added or lost. A structure didn't count if a molecule had come off, if two like added atoms had bonded, if one lay among the held atoms, or if it stood over 6 Å above the starting top. DFT calculated 4 of them and relaxed 2, with PET-MAD-S choosing the optimiser's steps. DFT ranked them without spin, apart from the few that had a search for lower states. The lowest in this cell needn't be the real surface's form, nor one that it can reach.", "known_errors": "This kind's check against measurements passed for structures, and missed for energies and levels. In r²SCAN+rVV10, 25 bond lengths of adatoms on metals, Si and Ge were off by a mean 1.3% (0.03 Å), and the commonest site was right in all 30 layers, though for I on Ni(100) the lowest structure was a rebuilt one, and not the measured overlayer. It overbound H, O, Cl and I on metals by a mean 12% of the bond to the free atom (0.41 eV in 14 cases, against a mark of 8%), and by 28% in the four with a halogen. On those 14, rev-vdW-DF2 erred by 12% and RPBE by 5%. They take the lowest calculated coverage, which can be below the measured one. In r²SCAN+rVV10, eight changes of a work function, ionisation energy or electron affinity were off by a mean 38% (0.51 eV, against a mark of 25%), and 11 of 12 measured signs were right. The largest error was 87% (2.6 eV), for O on diamond, where the search found a rebuilt layer that the real surface needn't have. Against nine measured enthalpies of reactions among main-group gases, the bare electronic energies were off by a mean 2% (0.16 eV) in r²SCAN+rVV10, 8% in RPBE, 5% in rev-vdW-DF2 and 2% in HSE06. Against four of tungsten's fluorides, which also lack spin–orbit coupling, r²SCAN+rVV10 overbound by a mean 7% (0.9 eV). Removal energies haven't been checked against measurements, and aren't etch rates. They can jump by several eV between coverages, with how well the hole heals. Of about 1,600 whose remaining atoms another calculation also reached, a fifth were over 10% lower with the rest in its lowest known form. RPBE's removal energies can be far below the others'. In one test each on Si, TiN and HfO₂, relaxing the slabs in RPBE at its own volume raised them by 1, 5 and 19% (up to 0.65 eV), which closed under a fifth of that difference. A second search, twice as hard and from another seed, ended over 0.05 eV a cell above or below the first in 3 of 78 plain overlayers, and in 33 of 76 rebuilt layers. Those 33 differed by a median 3% of the mean reaction energy (0.04 eV), and four by over 10%. On the same structures and one k-point, VASP differed from our DFT code by a mean 0.7% in both 173 reaction energies (0.01 eV) and 100 removal energies (0.03 eV).", "doubts": ["Some of these results are doubtful; see the notes after them."], "lowest_structure_in_r²SCAN+rVV10": "The added atoms lie on the surface, and break none of its back bonds.", "reaction_energies_eV (negative is downhill)": [{"reaction": "1/2 F₂(g) → F(surface)", "mean_from_the_starting_surface": {"r²SCAN+rVV10": -3.13, "RPBE": -2.5, "rev-vdW-DF2": -2.83}, "methods_on_its_sign": "they agree"}, {"reaction": "F(g) → F(surface)", "mean_from_the_starting_surface": {"r²SCAN+rVV10": -3.99, "RPBE": -3.48, "rev-vdW-DF2": -4.01}, "methods_on_its_sign": "they agree"}, {"reaction": "HF(g) → F(surface) + 1/2 H₂(g)", "mean_from_the_starting_surface": {"r²SCAN+rVV10": -0.32, "RPBE": 0.2, "rev-vdW-DF2": -0.12}, "methods_on_its_sign": "they disagree, though the two with dispersion agree"}], "taking_off_an_atom": {"about": "The energy to take one atom of the surface into the gas, alone or with ligands from within 5 Å. PET-MAD-S ranked up to 12 unlike atoms that have enough within that reach, mostly with only their own and the nearest others, and DFT relaxed what the easiest of those left behind. That had no further search, so each value is an upper bound on its reaction's energy in this cell. A lone atom was taken from a modified site. Bonds and moves are net changes, since a like atom can drop into the hole. Only these products were tried.", "from_this_surface": [{"leaves_as": "Rh(g)", "its_unpaired_electrons_in_r²SCAN+rVV10": 3, "energy_eV": {"r²SCAN+rVV10": 6.32, "RPBE": 5.38, "rev-vdW-DF2": 6.67}, "methods_on_the_sign": "they agree", "bonds_cut": {"Rh–Rh": 8, "Rh–F": 1}, "net_bonds_gained_by_the_rest": {"Rh–F": 2}, "atoms_tried": 1, "largest_move_of_the_rest_Å": 1.54, "doubts": ["Some of these results are doubtful; see the notes after them."], "notes_on_the_results": {"doubts": ["In r²SCAN+rVV10 the program warned of: unconfirmed nonmagnetic state."]}}], "from_the_starting_surface": [{"leaves_as": "Rh(g)", "its_unpaired_electrons_in_r²SCAN+rVV10": 3, "energy_eV": {"r²SCAN+rVV10": 6.48, "RPBE": 5.55, "rev-vdW-DF2": 6.83}, "methods_on_the_sign": "they agree", "bonds_cut": {"Rh–Rh": 8}, "atoms_tried": 1, "largest_move_of_the_rest_Å": 0.04, "doubts": ["Some of these results are doubtful; see the notes after them."], "notes_on_the_results": {"doubts": ["In r²SCAN+rVV10 the program warned of: unconfirmed nonmagnetic state."]}}]}, "the_modified_layer": {"about": "All in r²SCAN+rVV10, as means over each group. For the surface's own atoms, two numbers are the values before and after the modification. Bonds are judged by distance. A back bond joins two of the starting surface's atoms, other than H and terminal groups, and counts as broken once it's 25% longer or another atom has gone into it. ICOHP (more negative for a stronger covalent bond, and not a bond energy) and the bond order ICOBI come from our DFT code's own, still provisional projection, and compare only between bonds of the same elements. Bader's charges are left out where their basins are in doubt. Löwdin's depend on the projection, and show only trends.", "added_atoms": [{"atoms": "1 F, bonded to 2 Rh", "height_over_those_Å": 1.54, "Bader_charge_e": -0.64, "Löwdin_charge_e": -0.53, "F–Rh": {"length_Å": 2.086, "ICOHP_eV": -2.03, "ICOBI": 0.24}}], "lowest_and_highest_added_atom_over_the_starting_top_Å": [1.6, 1.6], "mean_distance_to_the_nearest_like_added_atom_Å": {"F": 10.71}, "the_surface's_atoms": [{"atoms": "2 Rh, bonded to 1 F of the added atoms", "rise_Å": 0.06, "Bader_charge_e": [-0.04, 0.21], "change_of_Löwdin_charge_e": 0.2, "back_bonds_an_atom": {"before": 8.0, "kept": 8.0}, "kept_back_bonds": {"to": "Rh", "length_Å": [2.65, 2.685], "ICOHP_eV": [-1.33, -1.21], "ICOBI": [0.267, 0.246]}}], "broken_back_bonds_in_the_cell": 0}, "levels_eV": {"work_function_before_and_after": {"r²SCAN+rVV10": [5.2, 5.39], "RPBE": [4.92, 5.09], "rev-vdW-DF2": [5.38, 5.55]}, "its_change": {"r²SCAN+rVV10": 0.18, "RPBE": 0.17, "rev-vdW-DF2": 0.17}}, "other_structures": {"others_that_r²SCAN+rVV10_relaxed_to_within_0.01_to_0.2_eV_a_cell": 0, "some_with_other_sites_or_bonds (which needn't be the next lowest)": [{"r²SCAN+rVV10_energy_above_this_one_eV_a_cell": 0.48, "added_atoms": "1 F bonded to 2 Rh. Broken bonds of the surface's own: 8. New ones: 8."}]}, "structure": {"about": "Relaxed in r²SCAN+rVV10, in Cartesian Å, and without its 32 deepest atoms.", "cell": [[10.714, 0.0, 0.0], [0.0, 10.714, 0.0], [0.0, 0.0, 27.0]], "added": ["F 2.68 4.03 11.11"], "others": ["Rh 4.09 4.02 9.57", "Rh 1.27 4.02 9.57", "Rh 6.70 6.70 9.51", "Rh 6.70 1.34 9.51", "Rh 9.37 6.70 9.51", "Rh 9.37 1.34 9.51", "Rh 9.38 9.38 9.51", "Rh 6.70 9.38 9.50", "Rh 6.72 4.02 9.50", "Rh 9.35 4.02 9.50", "Rh 1.34 9.37 9.50", "Rh 4.02 9.37 9.50", "Rh 1.33 1.32 9.50", "Rh 4.03 1.32 9.50", "Rh 1.33 6.72 9.50", "Rh 4.03 6.72 9.50", "Rh 2.68 2.68 7.71", "Rh 2.68 5.36 7.71", "Rh 5.35 2.69 7.71", "Rh 0.01 2.69 7.71", "Rh 5.35 5.35 7.71", "Rh 0.01 5.35 7.71", "Rh 8.04 10.71 7.69", "Rh 8.04 8.04 7.69", "Rh 2.68 8.04 7.69", "Rh 8.04 2.68 7.69", "Rh 2.68 10.71 7.69", "Rh 8.04 5.36 7.69", "Rh 10.71 8.03 7.69", "Rh 5.36 8.03 7.68", "Rh 10.71 0.00 7.68", "Rh 5.36 0.00 7.68", "Rh 4.02 4.02 5.79", "Rh 1.34 4.02 5.79", "Rh 6.69 4.02 5.79", "Rh 9.38 4.02 5.79", "Rh 4.02 6.69 5.79", "Rh 1.34 6.69 5.79", "Rh 4.02 1.34 5.79", "Rh 1.34 1.34 5.79", "Rh 9.37 9.37 5.79", "Rh 6.70 9.37 5.79", "Rh 4.02 9.37 5.78", "Rh 1.34 9.37 5.78", "Rh 6.70 6.70 5.78", "Rh 9.37 6.70 5.78", "Rh 6.70 1.34 5.78", "Rh 9.37 1.34 5.78"]}, "notes_on_the_results": {"doubts": ["In r²SCAN+rVV10 the program warned of: unconfirmed nonmagnetic state.", "Of the starting surface: In r²SCAN+rVV10 the program warned of: unconfirmed nonmagnetic state."]}, "run_times": ["r²SCAN+rVV10 relaxation of the starting surface in our DFT code, with other functionals' single points (80 atoms): 3,024 s on 16 vCPUs (AMD EPYC).", "r²SCAN+rVV10 relaxations of a gas in our DFT code, with other functionals' single points, 5 runs (1 to 2 atoms): 29 to 1,851 s each on 8 vCPUs (AMD EPYC).", "relaxations with the treatment undone, on the learned potential PET-MAD-S (1.6): 33 s on 32 vCPUs (AMD EPYC 9755).", "r²SCAN+rVV10 relaxations of the surfaces that products leave behind, in our DFT code, with other functionals' single points, 2 runs (79 to 80 atoms): 1,570 to 2,527 s each on 32 vCPUs (AMD EPYC, Intel Xeon).", "basin hopping on the learned potentials PET-MAD-XS and PET-MAD-S (1.6), 2 runs (81 atoms): 774 to 877 s each on 16 vCPUs (AMD EPYC).", "r²SCAN+rVV10 relaxations of a coverage's candidates in our DFT code, with other functionals' single points (81 atoms): 9,452 s on 32 vCPUs (Intel Xeon).", "relaxations with a learned potential, and not DFT (81 atoms): 2 s on one shared H100."]}